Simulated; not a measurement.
{"formula": "Ti2ON2", "space_group": "P1", "property": "spin–orbit splittings at the band edges", "method": {"name": "r²SCAN with spin–orbit coupling", "program": "dft", "known_error": "In our tests on 11 semiconductors with no atom heavier than tellurium, r²SCAN's split-off energies were typically 5% under the measured ones (in Carrier and Wei, arXiv:cond-mat/0403409), while its gaps are usually too narrow, and its spin splittings have had only one test against measurement (Sakano et al., arXiv:1205.3005)."}, "notes": ["The bands, and so the gap, were made self-consistent with spin–orbit coupling, with no atom moved.", "The remaining notes are on the crystal's structure and ground state.", "The gap in r²SCAN is typically 20 to 30% too narrow, by our tests."], "caution": "The crystal's structure or ground state is in some doubt; see the notes after the results.", "structure": {"cell": {"a": 8.143, "b": 8.167, "c": 8.166, "alpha": 109.46, "beta": 109.45, "gamma": 109.35}, "sites": [["Ti", "1a", 0, 0, 0], ["Ti", "1a", 0.001, 0.4998, 0.4961], ["Ti", "1a", 0.048, 0.7117, 0.2386], ["Ti", "1a", 0.2145, 0.1704, 0.4411], ["Ti", "1a", 0.247, 0.4671, 0.2064], ["Ti", "1a", 0.2653, 0.9624, 0.6966], ["Ti", "1a", 0.2925, 0.755, 0.9482], ["Ti", "1a", 0.4672, 0.213, 0.1641], ["Ti", "1a", 0.4951, 0.9155, 0.3978], ["Ti", "1a", 0.518, 0.4263, 0.908], ["Ti", "1a", 0.5379, 0.7128, 0.7372], ["Ti", "1a", 0.703, 0.6738, 0.4447], ["Ti", "1a", 0.7501, 0.4589, 0.693], ["Ti", "1a", 0.7615, 0.9735, 0.2088], ["Ti", "1a", 0.7942, 0.2571, 0.9586], ["Ti", "1a", 0.9645, 0.2121, 0.6533], ["O", "1a", 0.0272, 0.2319, 0.9224], ["O", "1a", 0.1963, 0.9477, 0.919], ["O", "1a", 0.2053, 0.1918, 0.707], ["O", "1a", 0.492, 0.4788, 0.1592], ["O", "1a", 0.5131, 0.6846, 0.974], ["O", "1a", 0.7064, 0.1903, 0.6588], ["O", "1a", 0.8062, 0.7369, 0.7381], ["O", "1a", 0.9804, 0.7376, 0.4674], ["N", "1a", 0.0168, 0.4505, 0.2372], ["N", "1a", 0.0266, 0.5005, 0.7491], ["N", "1a", 0.2423, 0.6868, 0.1499], ["N", "1a", 0.2613, 0.2333, 0.2421], ["N", "1a", 0.2954, 0.7329, 0.6941], ["N", "1a", 0.3052, 0.9738, 0.4783], ["N", "1a", 0.4782, 0.6904, 0.4713], ["N", "1a", 0.4784, 0.4249, 0.6537], ["N", "1a", 0.5236, 0.1883, 0.9326], ["N", "1a", 0.5229, 0.0093, 0.2044], ["N", "1a", 0.7117, 0.4166, 0.4244], ["N", "1a", 0.7441, 0.9988, 0.9598], ["N", "1a", 0.7644, 0.9231, 0.436], ["N", "1a", 0.7902, 0.5117, 0.9731], ["N", "1a", 0.977, 0.9102, 0.1852], ["N", "1a", 0.987, 0.2363, 0.4241]], "relaxed_in": "r²SCAN", "starting_structure": "a calculated one from the Materials Project"}, "values": {"r²SCAN_gap_without_the_coupling_eV": 1.26, "r²SCAN_gap_with_the_coupling_eV": 1.26, "valence_top_at": "Γ", "conduction_bottom_at": "Γ", "valence_spin_splitting_meV": 3, "valence_spin_splitting_coefficient_α_eV_Å": "under 0.05", "conduction_spin_splitting_meV": 0, "conduction_spin_splitting_coefficient_α_eV_Å": "under 0.05"}, "ground_state": {"method": "r²SCAN", "program": "dft", "energy_above_hull_meV_per_atom": 65, "magnetic_order": "none"}, "notes_on_the_results": {"notes": ["Without the coupling, neither edge is a threefold level that lies clear of the other bands, so no split-off energy is given.", "Spins at the valence edge: the band's two branches lie 3.3 meV apart. The edge lies 0.111 Å⁻¹ from Γ, where time reversal makes them meet, and under 1 meV higher than the band there. Near Γ they have no splitting that is linear in k, or one with a coefficient under 0.05 eV Å. The fit gives about 0.020, which is too small to be resolved here.", "Spins at the conduction edge: the band's two branches lie within 1 meV of each other. Near Γ they have no splitting that is linear in k, or one with a coefficient under 0.05 eV Å. The fit gives about 0.005, which is too small to be resolved here.", "The remaining notes are on the crystal's structure and ground state.", "Another structure of this formula, one from the Materials Project in space group P1 too but with its atoms arranged differently, lies 6 meV per atom below the crystal."]}, "run_times": {"this_property": ["r²SCAN+SOC single point with band energies (40 atoms, 3×3×3 k-mesh, with a search for the band edges over many further k-points): 4.2 min on 16 vCPUs (Intel Xeon)."]}}